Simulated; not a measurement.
{"series": "The Mo vacancy on MoSi2 (C11b)", "what_changes": "the face", "about": "These values are gathered from the members' own records, and the series may have further members that aren't given here. A pair of members is compared in the methods that have both. The methods disagree on it if two put it in opposite orders, each by more than any stated margin, and it's otherwise too close to tell if one is within that margin. Signs are counted likewise. A percentage is null where the mean size is within the margin. Agreement between methods doesn't show that they're right.", "quantities": [{"quantity": "its migration barrier in the easiest direction, in eV", "methods_and_checks": ["Plane-wave DFT, on the structures of each member's meta-GGA, which began from a learned potential's search. PBEsol and RPBE are single points. A migration barrier is the highest saddle of the lowest route found on which the defect advances without end, over the lowest form that has the same atoms, which needn't lie on that route. The faces are bare and relaxed, and are ideal cuts unless a note says otherwise. A plane's energy here is the mean of an ideal cut's two sides, so a single face of another plane can be lower. This method missed its lab check. The main method differed from 11 measured barriers of a metal's own adatom, on faces of Al, Cu, Ir, Rh and W, by 22% on average (9 too high), and gave no value for 1 more. Our limit for passing is 20%. Vacancies, formation energies and compounds' faces are unchecked."], "members": [{"member": "(001)"}, {"member": "(101)", "note": "Its cell has 150 sites. In r²SCAN the Mo vacancy on (101) rests at 0 K as Si vacancy and Si on Mo's site, which is 0.45 eV lower, and its barrier counts from there. From the route's own lowest form its barrier is 2.52 eV in r²SCAN. The potential's search left paths untried or unsettled that might be lower. Its lowest form, or one on its route, disturbs atoms half a cell apart, and so feels its own image. A larger cell could change its energies by more than in our tests. No wider cell was run, for its cost. From r²SCAN with 120 sites to r²SCAN with the 150 that are used, its barrier along [010] goes from 3.19 to 2.65 eV and its barrier across [010] goes from 4.33 to 4.01 eV. That may come from the cell, or from a form or route that one search missed. The search found other magnetic states, lower by up to 0.11 eV in r²SCAN. Their energies are used, but their structures weren't relaxed again. r²SCAN tends to overstate metals' magnetism. In r²SCAN the Si adatom on (101) forms for under 0.15 eV, so in equilibrium this face wouldn't stay as it was cut.", "r²SCAN": 2.65, "PBEsol": 2.59, "RPBE": 2.4}, {"member": "(103)", "note": "Its cell has 75 sites. From the route's own lowest form its barrier is 1.85 eV in r²SCAN. Some of its structures, but not all, have moments on the slab's held underside, and their magnetism lowers them by up to 0.20 eV in r²SCAN. So that much of its energies' differences may not be the defect's own. The search found other magnetic states, lower by up to 0.20 eV in r²SCAN and 0.08 eV in RPBE. Their energies are used, but their structures weren't relaxed again. r²SCAN tends to overstate metals' magnetism. In r²SCAN the Mo vacancy on (103) forms for under 0.15 eV, so in equilibrium this face wouldn't stay as it was cut. In r²SCAN the Si adatom on (103) forms for under 0.15 eV, so in equilibrium this face wouldn't stay as it was cut.", "r²SCAN": 2.43, "PBEsol": 2.57, "RPBE": 2.35}, {"member": "(110)", "note": "Its cell has 180 sites. The search found other magnetic states, lower by up to 0.10 eV in r²SCAN. Their energies are used, but their structures weren't relaxed again. r²SCAN tends to overstate metals' magnetism. In r²SCAN the Mo vacancy on (110) forms for under 0.15 eV, so in equilibrium this face wouldn't stay as it was cut. In r²SCAN the Si adatom on (110) forms for under 0.15 eV, so in equilibrium this face wouldn't stay as it was cut.", "r²SCAN": 2.21, "PBEsol": 2.37, "RPBE": 2.0}, {"member": "(112)", "note": "Its cell has 210 sites. In r²SCAN the Mo vacancy on (112) rests at 0 K as Si vacancy, Mo vacancy and Si adatom, which is 0.45 eV lower, and its barrier counts from there. Its face's top atoms have shifted, to a form that DFT puts under the ideal cut. The potential's search left paths untried or unsettled that might be lower. On the potential it also had a lower form that was too wide, deep or tangled to be followed. Its lowest form, or one on its route, disturbs atoms half a cell apart, and so feels its own image. A larger cell could change its energies by more than in our tests. No wider cell was run, for its cost. In r²SCAN the Si adatom on (112) forms for under 0.15 eV, so in equilibrium this face wouldn't stay in this form.", "r²SCAN": 4.22, "PBEsol": 4.19, "RPBE": 3.91}]}, {"quantity": "its activation energy in the easiest direction, with its effective formation from the bulk at the exact composition, in eV", "methods_and_checks": ["Plane-wave DFT, on the structures of each member's meta-GGA, which began from a learned potential's search. PBEsol and RPBE are single points. A migration barrier is the highest saddle of the lowest route found on which the defect advances without end, over the lowest form that has the same atoms, which needn't lie on that route. The faces are bare and relaxed, and are ideal cuts unless a note says otherwise. A plane's energy here is the mean of an ideal cut's two sides, so a single face of another plane can be lower. This method missed its lab check. The main method differed from 11 measured barriers of a metal's own adatom, on faces of Al, Cu, Ir, Rh and W, by 22% on average (9 too high), and gave no value for 1 more. Our limit for passing is 20%. Vacancies, formation energies and compounds' faces are unchecked."], "members": [{"member": "(001)"}, {"member": "(101)", "note": "Its cell has 150 sites. In r²SCAN the Mo vacancy on (101) rests at 0 K as Si vacancy and Si on Mo's site, which is 0.45 eV lower, and its barrier counts from there. From the route's own lowest form its barrier is 2.52 eV in r²SCAN. The potential's search left paths untried or unsettled that might be lower. Its lowest form, or one on its route, disturbs atoms half a cell apart, and so feels its own image. A larger cell could change its energies by more than in our tests. No wider cell was run, for its cost. From r²SCAN with 120 sites to r²SCAN with the 150 that are used, its barrier along [010] goes from 3.19 to 2.65 eV and its barrier across [010] goes from 4.33 to 4.01 eV. That may come from the cell, or from a form or route that one search missed. The search found other magnetic states, lower by up to 0.11 eV in r²SCAN. Their energies are used, but their structures weren't relaxed again. r²SCAN tends to overstate metals' magnetism. In r²SCAN the Si adatom on (101) forms for under 0.15 eV, so in equilibrium this face wouldn't stay as it was cut. This crystal has few states at its Fermi level, so its defects' energies settle slowly with the cell. ", "r²SCAN": 3.2, "PBEsol": 3.44, "RPBE": 3.0}, {"member": "(112)", "note": "Its cell has 210 sites. In r²SCAN the Mo vacancy on (112) rests at 0 K as Si vacancy, Mo vacancy and Si adatom, which is 0.45 eV lower, and its barrier counts from there. Its face's top atoms have shifted, to a form that DFT puts under the ideal cut. The potential's search left paths untried or unsettled that might be lower. On the potential it also had a lower form that was too wide, deep or tangled to be followed. Its lowest form, or one on its route, disturbs atoms half a cell apart, and so feels its own image. A larger cell could change its energies by more than in our tests. No wider cell was run, for its cost. In r²SCAN the Si adatom on (112) forms for under 0.15 eV, so in equilibrium this face wouldn't stay in this form. This crystal has few states at its Fermi level, so its defects' energies settle slowly with the cell. ", "r²SCAN": 5.67, "PBEsol": 5.76, "RPBE": 5.14}]}]}